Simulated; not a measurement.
{"formula": "Sr3Ca2Pt2", "space_group": "C2/c", "property": "orbital make-up of the electronic states", "method": {"name": "r²SCAN, with Löwdin's projections of the states", "program": "our DFT code", "known_error": "In our tests on 61 crystals, our DFT code and VASP agreed within 0.05 eV on a centre and 1 point on a share nine times in ten, but another choice of orbitals often changes a share by 10 to 60% of itself, and typically moves a centre by 0.1 eV, or by 0.3 for an early metal's d and 0.7 for a metal's p."}, "notes": ["Our DFT code projects the states on free atoms' orbitals, made orthogonal by Löwdin's method, and our own script averages over energy, so counts and shares are approximate.", "A shell's centre is the mean energy of the middle 80% of its filled states, over all its element's atoms, and its marks are the means around their 10% and 90% points. Its count includes its share of the bonds, so a formally empty shell has one too.", "Energies are from the Fermi level, and states are counted down to −12 eV. A shell may have gaps between its marks, so its centre is a mean and needn't be a level. Weight in a distant band can pull a mark far out, and the centre too.", "Densities of states are of both spins, and are converged to about 5%, except beside narrow peaks and in dips. Those at the Fermi level are averaged over about 0.1 eV, so beside a steep edge they take in its tail.", "The rest of the states lies in shells that aren't named, such as most elements' outer s, or in no orbital, as between the atoms. Most metals' empty p shells aren't projected on, so their neighbours' counts and shares take in part of that weight.", "The empty d shells of Sr and Ca are projected on for the shares, and not for the counts.", "The d shells of Sr and Ca are wide enough to take in part of the neighbours' states, so their weight at the Fermi level can be too high.", "These states are calculated without spin–orbit coupling, which would split Pt 5d."], "values": {"filled_shells": {"Pt 5d": {"electrons_per_atom": 9.6, "centre_eV": -2.99, "lower_mark_eV": -3.2, "upper_mark_eV": -2.8}}, "states_at_the_fermi_level_per_eV_per_atom": 0.52, "mean_states_per_eV_per_atom_in_ranges_from_the_fermi_level": {"−1.5 to 0 eV": 0.46, "−0.3 to 0 eV": 0.4, "0 to 0.3 eV": 0.6, "0 to 1.5 eV": 0.95}, "shares_at_the_fermi_level_percent": {"Sr 4d": 43, "Ca 3d": 19, "Pt 5d": 5, "the rest": 33}, "states_at_the_fermi_level_per_eV_per_atom_of_its_element": {"Sr 4d": 0.52, "Ca 3d": 0.35, "Pt 5d": 0.084}}, "structure": {"cell": {"a": 16.777, "b": 7.033, "c": 7.885, "beta": 96.16}, "sites": [["Sr", "4e", 0, 0.0691, 0.25], ["Sr", "8f", 0.2171, 0.063, 0.3297], ["Ca", "8f", 0.0852, 0.4079, 0.9083], ["Pt", "8f", 0.1082, 0.2334, 0.5877]], "relaxed_in": "r²SCAN", "starting_structure": "a calculated one, made by putting other elements into a structure from the Materials Project or the Crystallography Open Database and relaxing it with the learned potential PET-OMat"}, "ground_state": {"method": "r²SCAN", "program": "our DFT code", "energy_above_hull_meV_per_atom": 12, "magnetic_order": "none"}, "notes_on_the_results": {"notes": ["Within 1.5 eV of the Fermi level the density of states, per eV and atom and averaged over about 0.1 eV, is highest (1.29) at +0.75 eV. Within 1.5 eV of the Fermi level it is lowest (0.29) at −0.75 eV."]}, "run_times": {"this_property": ["Our DFT code, r²SCAN single point with density of states, 2 runs (14 atoms, 180 k-points, 900-point k-mesh for the density of states): 85 to 87 s each on 16 vCPUs (AMD EPYC).", "Of these, the runs added for the analysis of the shells (methods run: r²SCAN) used 23 vCPU-minutes.", "Of these, the runs added for the analysis of the Fermi level (methods run: r²SCAN) used 23 vCPU-minutes.", "A calculation may also rest on runs that weren't added for it."]}}